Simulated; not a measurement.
{"formula": "CuZn2GaSe4", "space_group": "I-42m", "property": "electronic permittivity and Born charges", "method": {"name": "HSE06 perturbation theory, with the ions held, on the structure from r²SCAN", "program": "dft", "known_error": "In our tests of HSE06 on 19 crystals without moments, the electronic permittivity was typically 2% from the measured one, and at worst 35% too low."}, "notes": ["The structure's stability wasn't tested in HSE06.", "The remaining notes are on the crystal's structure and ground state.", "r²SCAN puts Cu's and Ag's filled d levels too high, so such a compound's gap is typically 0.6 to 1.1 eV too narrow, and can close."], "caution": "Some of these results are doubtful; see the notes after them.", "structure": {"cell": {"a": 5.64, "c": 11.201}, "sites": [["Cu", "2a", 0, 0, 0], ["Zn", "4d", 0, 0.5, 0.25], ["Ga", "2b", 0, 0, 0.5], ["Se", "8i", 0.2492, 0.2492, 0.1225]], "relaxed_in": "r²SCAN", "starting_structure": "a calculated one from the Materials Project"}, "values": {"electronic_permittivity": null, "refractive_index": null, "principal_refractive_indices": null, "birefringence": null, "reflectance_below_the_gap": null, "electronic_polarisability_Å3_per_formula_unit": null, "electronic_permittivity_tensor": null, "born_charges_e": null}, "ground_state": {"method": "r²SCAN", "program": "dft", "energy_above_hull_meV_per_atom": 4, "magnetic_order": "none"}, "notes_on_the_results": {"notes": ["The numbers that follow are only as calculated, and are too unsure to count as results. The response to a field didn't converge with the k-points of our usual mesh, and no finer one was run.", "Electronic permittivity ε∞, with the ions held: 6.62 in the plane of a and b and 6.57 along c, with a mean of 6.60. Well below the gap and above the vibrations, the mean gives a refractive index of 2.569, and the birefringence is 0.010, with the lower index for a field along c.", "Born charges in e, as means over directions: Cu +0.88, Zn +2.08, Ga +2.65, Se −1.92 (principal values −2.32, −2.00 and −1.45).", "Where the gap without exact exchange is narrow or closed, as it is here, HSE06's electronic permittivity can be far off."]}, "run_times": {"this_property": ["HSE06 single point (8 atoms, 75 k-points): 41 s on 16 vCPUs (AMD EPYC).", "HSE06 DFPT permittivity and Born charges with their ground state (8 atoms, 75 k-points): 7.5 min on 16 vCPUs (AMD EPYC).", "Together these used 2.2 vCPU-hours."]}}